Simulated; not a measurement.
{"formula": "RbCd(NO2)3", "space_group": "R3", "property": "Pockels effect", "method": {"name": "r²SCAN perturbation theory for χ⁽²⁾, the Raman tensors, the Born charges and the vibrations at Γ, in a clamped cell at 0 K and at low optical frequency", "program": "The DFT code, with our own scripts for combining those by Veithen, Gonze and Ghosez's formula", "known_error": "In our tests on ten bulk crystals with gaps over 1.5 eV in r²SCAN, a main entry was typically 16% from the measured one and 0.6 to 1.3 times it, but three or four times off against films of AlN and GaN, and other entries were rougher."}, "notes": ["r is in Voigt's notation, with x along a and z along c. Symmetry gives the entries that aren't listed, and all change sign in the inverted crystal.", "Each largest value is over all polarisations of the light and directions of the field. The field's sense, which isn't given, is the one that makes r positive, and its parts' signs follow that.", "A field E changes the refractive index n by −n³rE/2.", "The remaining notes are on the crystal's structure and ground state.", "The gap in r²SCAN is typically 20 to 30% too narrow, by our tests."], "caution": "The crystal's structure or ground state is in some doubt; see the notes after the results.", "structure": {"cell": {"a": 7.627, "c": 9.189}, "sites": [["Rb", "3a", 0, 0, 0], ["Cd", "3a", 0, 0, 0.4649], ["N", "9b", 0.1719, 0.3877, 0.3082], ["O", "9b", 0.0032, 0.2339, 0.2833], ["O", "9b", 0.1091, 0.7329, 0.4137]], "relaxed_in": "r²SCAN", "starting_structure": "a measured one from the Crystallography Open Database"}, "values": {"largest_r_pm_per_V": 3.5, "largest_n3r_pm_per_V": 16.0, "largest_n3r_over_the_permittivity_along_the_field_pm_per_V": 2.75, "of_the_largest_r": {"light_polarised": "along c", "field": "along c", "electrons_part_pm_per_V": 3.84, "ions_part_pm_per_V": -0.34, "clamped_permittivity_along_the_field": 5.83, "vibrations_that_give_most": [{"frequency_cm-1": 137, "part_pm_per_V": 1.61, "kinetic_energy": "51% on O, 28% on Cd and 19% on N"}, {"frequency_cm-1": 144, "part_pm_per_V": -1.34, "kinetic_energy": "81% on O and 14% on N"}, {"frequency_cm-1": 96, "part_pm_per_V": -0.49, "kinetic_energy": "78% on O and 16% on N"}]}, "r_pm_per_V": {"r33": 3.5, "r13": 1.39, "r51": 1.13, "r41": -1.07, "r11": -0.16, "r22": 0.11}, "electrons_parts_pm_per_V": {"r33": 3.84, "r13": 1.36, "r51": 1.36, "r41": 0.0, "r11": -0.15, "r22": 0.16}, "ions_parts_pm_per_V": {"r33": -0.34, "r13": 0.04, "r51": -0.24, "r41": -1.07, "r11": -0.01, "r22": -0.05}, "refractive_indices_for_light_polarised": {"across c": 1.663, "along c": 1.66}}, "ground_state": {"method": "r²SCAN", "program": "dft", "energy_above_hull_meV_per_atom": 98, "magnetic_order": "none"}, "notes_on_the_results": {"notes": ["The electrons' response keeps r²SCAN's own gap, which is about 2.7 eV on its k-mesh, though a mesh can miss the band edges. The cell is clamped, as above its acoustic resonances, so the part that a piezoelectric strain adds is left out.", "The product n³r is largest for about the same light and field as r.", "The ratio of n³r to the clamped permittivity along the field is largest for about the same light and field as r.", "The remaining notes are on the crystal's structure and ground state.", "Learned potentials relaxed some other structures of this formula and put them higher, and DFT didn't calculate them, so one may still be lower."]}, "run_times": {"this_property": ["r²SCAN DFPT Raman tensors and χ⁽²⁾ with their ground state (11 atoms, 5×5×5 k-mesh, further k-points of its own for the field's response): 25 s on 16 vCPUs (AMD EPYC).", "r²SCAN DFPT Γ-point phonons, permittivity and Born charges with their ground state (11 atoms, 108 k-points, further k-points of its own for the field's response): 21 s on 16 vCPUs (Intel Xeon).", "Together these used 12 vCPU-minutes."]}}